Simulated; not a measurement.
{"material": "amorphous Si₇₂Y₂₈ oxide", "family": "silicate glasses and oxynitrides", "design": {"base": "Si", "second": "Y", "second_percent": 28, "third": null, "third_percent": 0, "fourth": null, "fourth_percent": 0, "nitrogen": 0}, "nominal_atomic_percent": {"O": 65.03, "Si": 25.17, "Y": 9.79}, "method": "One cell of this glass, which learned potentials quenched from the melt and DFT then relaxed. One cell's values scatter about the glass's. Springs kept the hot anions from pairing. So fast a quench leaves more disorder than a real glass has, and the composition may really crystallise or unmix. VASP then calculated the cells in r²SCAN+rVV10 at one k-point, without spin. A cell counts as relaxed if no force is over 0.15 eV/Å. A learned potential proposes how the ions follow a strain or a field, and directions in which it slides are pinned. That can leave one cell's modulus a fifth too high. The moduli are Voigt's averages, an upper bound. Neighbours are counted within 1.32 times the cation's usual distance to its three nearest anions, and their means are over the cations. The mean bond length averages each kind of bond's median. The formation energy is from the elements' crystals and molecules, whose runs had their own cutoff and k-meshes, with no correction. The electrons' responses are plain r²SCAN's. The spectrum is of independent electrons on a finer mesh, with the empty bands raised by HSE06's shift. Tauc's line is fitted where α is 30,000 to 200,000 per cm, and no gap is given where it ends well below the cells' lowest transitions. The index is at 633 nm, from ε∞ in a finite field, with that spectrum's dispersion.", "check_against_measurements": {"summary": "Against measurements on dense films and bulk glasses of oxides and oxynitrides, this method's mean error, and its root-mean-square error in a change, were: density 1% low and 5% (45 cases); Young's modulus 18% low and 21% (29 cases); index 1% high and 3% (34 cases); dielectric constant κ 3% low and 37% (76 cases); Tauc gap 13% low and 23% (31 cases, and 1 with no value). Over amorphous materials of all sorts, they were 1% high and 2% for 50 bond lengths, and 1% high and 13% for 53 coordination numbers. No formation energy or thermal conductivity was compared.", "properties": {"density": {"bar": "met", "least_change_taken_as_resolved": "12%"}, "Young's modulus": {"bar": "missed, with an error in a change of 21% (23% among films), against a bar of 11% and 64% for predicting no change", "least_change_taken_as_resolved": "26%"}, "refractive index": {"bar": "missed, with an error in a change of 4.1% among films, against a bar of 3.5% and 19% for predicting no change", "least_change_taken_as_resolved": "7%"}, "dielectric constant κ": {"bar": "missed, with an error in a change of 37% (45% among films), against a bar of 15% and 90% for predicting no change", "least_change_taken_as_resolved": "57%"}, "Tauc gap": {"bar": "missed, with an error in a change of 23%, against a bar of 9% and 39% for predicting no change", "least_change_taken_as_resolved": "26%"}, "mean bond length": {"bar": "missed, with an error in a change of 2.7% among films, against a bar of 2% and 22% for predicting no change", "least_change_taken_as_resolved": "4%"}, "mean coordination number": {"bar": "missed, with an error in a change of 13% (15% among films), against a bar of 10% and 69% for predicting no change", "least_change_taken_as_resolved": "17%"}}}, "atoms_in_the_cell": {"O": 67, "Si": 26, "Y": 10}, "density_g_per_cm3": 3.119, "youngs_modulus_gpa": 71.667, "mean_coordination": 4.611, "mean_bond_length_angstrom": 1.874, "formation_energy_ev_per_atom": -3.195, "static_dielectric_constant": 6.736, "refractive_index": 1.621, "tauc_gap_ev": 6.718, "bulk_modulus_gpa": 46.754, "shear_modulus_gpa": 28.793, "electronic_dielectric_constant": 2.587, "hse06_gap_between_levels_at_gamma_ev": 5.996, "failures": [], "structure_from_the_learned_potential": {"cubic_cell_side_angstrom": 11.308, "positions_angstrom": {"O": [[1.144, 8.722, 9.537], [1.971, 10.848, 1.941], [0.084, 8.569, 2.478], [6.569, 10.281, 3.859], [7.124, 6.998, 6.965], [2.511, 5.09, 5.846], [4.511, 3.493, 6.604], [7.567, 2.108, 10.568], [5.651, 3.851, 9.681], [10.668, 1.804, 6.209], [1.251, 3.312, 4.242], [7.502, 4.506, 0.201], [4.167, 11.082, 4.903], [7.755, 9.165, 9.338], [0.154, 0.979, 0.601], [1.259, 0.141, 5.599], [5.727, 8.774, 11.054], [1.626, 2.805, 6.704], [5.342, 8.11, 8.572], [5.287, 1.173, 2.997], [1.158, 0.682, 8.053], [10.63, 9.827, 4.615], [9.861, 5.306, 3.539], [3.913, 5.63, 1.452], [2.404, 2.609, 1.988], [1.908, 11.242, 10.354], [6.86, 3.937, 3.097], [0.295, 6.975, 4.557], [6.432, 1.098, 6.483], [4.573, 9.991, 2.403], [1.761, 9.05, 4.595], [1.735, 6.46, 0.163], [6.248, 7.587, 3.438], [3.335, 1.687, 9.172], [0.43, 9.298, 6.957], [6.712, 0.32, 0.999], [11.198, 4.812, 5.892], [2.132, 3.933, 10.357], [10.25, 10.7, 1.924], [8.984, 1.617, 1.45], [9.066, 5.416, 8.198], [7.43, 6.85, 1.194], [4.612, 6.006, 7.065], [2.316, 7.293, 2.689], [8.72, 8.886, 3.1], [1.324, 4.987, 2.227], [7.483, 4.477, 6.311], [9.388, 6.229, 10.675], [8.812, 0.226, 5.569], [3.409, 10.372, 8.358], [3.02, 9.198, 0.363], [0.224, 5.467, 9.456], [5.157, 8.405, 6.001], [2.876, 6.1, 9.197], [10.519, 1.057, 3.63], [6.972, 6.679, 9.913], [4.081, 0.51, 0.696], [10.3, 10.03, 9.128], [8.651, 2.605, 4.532], [10.352, 7.571, 8.441], [8.751, 11.066, 10.818], [8.352, 0.265, 8.239], [9.216, 6.546, 5.753], [4.916, 4.98, 4.552], [5.558, 2.715, 0.761], [11.043, 2.885, 2.112], [7.117, 9.937, 6.695]], "Si": [[6.525, 3.33, 10.87], [7.703, 0.135, 6.733], [0.855, 1.353, 6.621], [1.707, 5.484, 10.14], [5.382, 1.238, 1.379], [8.233, 5.745, 6.839], [10.563, 1.162, 1.959], [9.682, 1.453, 4.954], [2.509, 0.31, 8.915], [10.174, 9.541, 3.07], [5.127, 10.954, 3.664], [6.507, 8.228, 9.787], [5.523, 7.324, 7.101], [4.129, 4.907, 5.917], [10.103, 6.163, 9.197], [1.215, 3.426, 2.633], [8.752, 10.446, 9.315], [8.046, 0.964, 0.287], [1.295, 4.035, 5.665], [3.373, 10.409, 1.359], [7.837, 6.093, 11.162], [1.151, 7.926, 3.58], [2.398, 6.045, 1.628], [11.275, 8.896, 8.46], [0.714, 9.927, 5.474], [10.461, 5.879, 4.878]], "Y": [[3.803, 3.796, 8.696], [3.26, 8.309, 9.771], [8.879, 3.727, 2.621], [2.129, 1.913, 0.043], [6.742, 8.926, 1.867], [0.661, 10.08, 0.386], [6.429, 3.099, 5.122], [5.71, 5.674, 2.627], [4.94, 10.511, 6.732], [7.405, 8.514, 4.979]]}}, "structure_relaxed_by_dft": {"cubic_cell_side_angstrom": 11.274, "positions_angstrom": {"O": [[1.136, 8.682, 9.526], [1.941, 10.814, 1.947], [0.098, 8.538, 2.462], [6.552, 10.27, 3.869], [7.098, 6.979, 6.948], [2.493, 5.093, 5.845], [4.49, 3.47, 6.55], [7.543, 2.092, 10.525], [5.635, 3.832, 9.609], [10.625, 1.812, 6.195], [1.258, 3.286, 4.257], [7.476, 4.492, 0.176], [4.14, 11.075, 4.911], [7.751, 9.124, 9.308], [0.148, 0.974, 0.58], [1.254, 0.16, 5.585], [5.718, 8.777, 11.028], [1.612, 2.812, 6.728], [5.321, 8.096, 8.549], [5.271, 1.199, 3.007], [1.143, 0.668, 8.047], [10.605, 9.785, 4.606], [9.844, 5.288, 3.521], [3.921, 5.641, 1.38], [2.427, 2.579, 2.0], [1.92, 11.193, 10.337], [6.829, 3.918, 3.064], [0.309, 6.962, 4.546], [6.417, 1.093, 6.447], [4.551, 9.975, 2.422], [1.782, 9.033, 4.582], [1.692, 6.431, 0.167], [6.239, 7.567, 3.443], [3.337, 1.669, 9.13], [0.448, 9.273, 6.938], [6.683, 0.327, 1.013], [11.15, 4.803, 5.886], [2.118, 3.912, 10.325], [10.216, 10.664, 1.915], [8.962, 1.617, 1.445], [9.025, 5.384, 8.16], [7.413, 6.836, 1.191], [4.602, 5.973, 7.051], [2.342, 7.274, 2.684], [8.695, 8.848, 3.089], [1.366, 4.965, 2.253], [7.439, 4.47, 6.245], [9.363, 6.234, 10.631], [8.799, 0.204, 5.552], [3.387, 10.311, 8.334], [3.003, 9.147, 0.39], [0.218, 5.439, 9.399], [5.125, 8.381, 5.979], [2.865, 6.086, 9.169], [10.506, 1.046, 3.622], [6.931, 6.656, 9.881], [4.059, 0.502, 0.706], [10.283, 10.003, 9.112], [8.612, 2.583, 4.494], [10.312, 7.55, 8.39], [8.721, 11.014, 10.802], [8.332, 0.276, 8.221], [9.18, 6.539, 5.724], [4.874, 4.987, 4.51], [5.528, 2.715, 0.739], [11.031, 2.876, 2.113], [7.103, 9.897, 6.699]], "Si": [[6.5, 3.317, 10.81], [7.686, 0.131, 6.714], [0.842, 1.358, 6.623], [1.69, 5.463, 10.104], [5.352, 1.25, 1.385], [8.194, 5.723, 6.801], [10.539, 1.157, 1.95], [9.65, 1.445, 4.932], [2.502, 0.293, 8.894], [10.148, 9.503, 3.06], [5.108, 10.942, 3.677], [6.486, 8.213, 9.757], [5.497, 7.303, 7.082], [4.112, 4.898, 5.886], [10.065, 6.141, 9.148], [1.238, 3.402, 2.647], [8.734, 10.417, 9.29], [8.017, 0.957, 0.292], [1.283, 4.028, 5.671], [3.348, 10.371, 1.375], [7.813, 6.08, 11.121], [1.172, 7.908, 3.568], [2.403, 6.034, 1.613], [11.248, 8.867, 8.434], [0.728, 9.906, 5.458], [10.433, 5.872, 4.862]], "Y": [[3.777, 3.775, 8.645], [3.259, 8.276, 9.757], [8.846, 3.729, 2.592], [2.117, 1.906, 0.049], [6.719, 8.909, 1.873], [0.645, 10.028, 0.373], [6.387, 3.061, 5.077], [5.692, 5.667, 2.605], [4.92, 10.473, 6.725], [7.405, 8.494, 4.974]]}}, "run_times": ["melt and quench on the learned potential PET-MAD-S 1.6 (with VASP's single points, to correct its pressure), 6 runs (100 to 103 atoms): 5,472 to 7,511 s each on 4 vCPUs (AMD EPYC).", "r²SCAN+rVV10 relaxation in VASP, 6 runs (100 to 103 atoms): 421 to 1,598 s each on 16 vCPUs (AMD EPYC, Intel Xeon).", "r²SCAN response to a field in VASP, 4 runs (100 to 103 atoms): 1,914 to 4,726 s each on 16 vCPUs (AMD EPYC).", "r²SCAN+rVV10 force constants in VASP, 4 runs (100 to 103 atoms): 404 to 761 s each on 16 vCPUs (AMD EPYC, Intel Xeon).", "r²SCAN+rVV10 elastic constants in VASP, 6 runs (100 to 103 atoms): 676 to 3,131 s each on 16 vCPUs (AMD EPYC, Intel Xeon).", "HSE06 levels in VASP, 4 runs (100 to 103 atoms): 139 to 259 s each on 16 vCPUs (AMD EPYC).", "r²SCAN optical spectrum in VASP, 4 runs (100 to 103 atoms): 473 to 1,034 s each on 16 vCPUs (AMD EPYC, Intel Xeon).", "r²SCAN response to a field in VASP (again, by damped steps, as the Born charges had missed their sum rule) (103 atoms): 2,544 s on 16 vCPUs (AMD EPYC)."]}